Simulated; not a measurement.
{"material": "amorphous Hf₄₆Ti₃₇Zr₁₇ oxide", "family": "amorphous high-κ oxides", "design": {"base": "Hf", "second": "Zr", "second_percent": 17, "third": "Ti", "third_percent": 37, "fourth": null, "fourth_percent": 0, "nitrogen": 0}, "nominal_atomic_percent": {"Hf": 15.33, "O": 66.67, "Ti": 12.33, "Zr": 5.67}, "method": "One cell of this glass, which learned potentials quenched from the melt and DFT then relaxed. One cell's values scatter about the glass's. Springs kept the hot anions from pairing. So fast a quench leaves more disorder than a real glass has, and the composition may really crystallise or unmix. VASP then calculated the cells in r²SCAN+rVV10 at one k-point, without spin. A cell counts as relaxed if no force is over 0.15 eV/Å. A learned potential proposes how the ions follow a strain or a field, and directions in which it slides are pinned. That can leave one cell's modulus a fifth too high. The moduli are Voigt's averages, an upper bound. Neighbours are counted within 1.32 times the cation's usual distance to its three nearest anions, and their means are over the cations. The mean bond length averages each kind of bond's median. The formation energy is from the elements' crystals and molecules, whose runs had their own cutoff and k-meshes, with no correction. The electrons' responses are plain r²SCAN's. The spectrum is of independent electrons on a finer mesh, with the empty bands raised by HSE06's shift. Tauc's line is fitted where α is 30,000 to 200,000 per cm, and no gap is given where it ends well below the cells' lowest transitions. The index is at 633 nm, from ε∞ in a finite field, with that spectrum's dispersion.", "check_against_measurements": {"summary": "Against measurements on dense films and bulk glasses of oxides and oxynitrides, this method's mean error, and its root-mean-square error in a change, were: density 1% low and 5% (45 cases); Young's modulus 18% low and 21% (29 cases); index 1% high and 3% (34 cases); dielectric constant κ 3% low and 37% (76 cases); Tauc gap 13% low and 23% (31 cases, and 1 with no value). Over amorphous materials of all sorts, they were 1% high and 2% for 50 bond lengths, and 1% high and 13% for 53 coordination numbers. No formation energy or thermal conductivity was compared.", "properties": {"density": {"bar": "met", "least_change_taken_as_resolved": "12%"}, "Young's modulus": {"bar": "missed, with an error in a change of 21% (23% among films), against a bar of 11% and 64% for predicting no change", "least_change_taken_as_resolved": "26%"}, "refractive index": {"bar": "missed, with an error in a change of 4.1% among films, against a bar of 3.5% and 19% for predicting no change", "least_change_taken_as_resolved": "7%"}, "dielectric constant κ": {"bar": "missed, with an error in a change of 37% (45% among films), against a bar of 15% and 90% for predicting no change", "least_change_taken_as_resolved": "57%"}, "Tauc gap": {"bar": "missed, with an error in a change of 23%, against a bar of 9% and 39% for predicting no change", "least_change_taken_as_resolved": "26%"}, "mean bond length": {"bar": "missed, with an error in a change of 2.7% among films, against a bar of 2% and 22% for predicting no change", "least_change_taken_as_resolved": "4%"}, "mean coordination number": {"bar": "missed, with an error in a change of 13% (15% among films), against a bar of 10% and 69% for predicting no change", "least_change_taken_as_resolved": "17%"}}}, "atoms_in_the_cell": {"Hf": 16, "O": 68, "Ti": 13, "Zr": 5}, "density_g_per_cm3": 6.711, "youngs_modulus_gpa": 135.308, "mean_coordination": 6.147, "mean_bond_length_angstrom": 2.052, "formation_energy_ev_per_atom": -3.544, "static_dielectric_constant": 21.457, "refractive_index": 2.193, "tauc_gap_ev": 4.363, "bulk_modulus_gpa": 124.095, "shear_modulus_gpa": 51.32, "electronic_dielectric_constant": 4.611, "hse06_gap_between_levels_at_gamma_ev": 4.488, "failures": [], "structure_from_the_learned_potential": {"cubic_cell_side_angstrom": 10.769, "positions_angstrom": {"Hf": [[1.821, 4.343, 4.721], [10.623, 1.123, 5.565], [4.597, 5.68, 6.496], [4.442, 2.576, 5.3], [4.829, 5.768, 9.833], [9.617, 3.699, 3.338], [7.033, 3.643, 1.073], [7.72, 0.559, 5.029], [1.419, 3.634, 8.092], [10.362, 4.753, 10.744], [4.644, 2.911, 8.6], [6.205, 0.299, 0.272], [8.965, 9.508, 2.561], [3.433, 9.031, 9.73], [7.79, 6.769, 8.496], [7.374, 3.705, 5.967]], "O": [[0.929, 10.311, 6.314], [8.342, 5.303, 7.094], [0.524, 1.787, 7.403], [4.629, 9.184, 8.124], [3.348, 7.11, 10.385], [7.777, 10.017, 0.979], [0.32, 4.325, 6.489], [8.944, 0.165, 6.596], [8.989, 2.472, 5.18], [10.601, 7.013, 6.835], [8.392, 4.961, 4.586], [2.103, 8.038, 7.91], [5.794, 6.419, 7.977], [6.43, 2.11, 5.017], [0.02, 5.341, 4.349], [3.177, 10.149, 0.676], [7.19, 9.859, 3.741], [5.363, 3.155, 2.077], [6.207, 10.186, 6.012], [4.326, 9.153, 3.614], [2.757, 3.321, 6.331], [4.545, 7.67, 5.619], [1.827, 10.592, 2.808], [6.971, 10.733, 8.71], [4.03, 6.496, 2.973], [7.684, 7.766, 1.95], [5.487, 4.666, 4.815], [5.683, 3.921, 9.987], [8.467, 4.139, 10.464], [3.72, 4.921, 8.291], [5.525, 3.81, 6.963], [7.371, 1.885, 0.006], [0.891, 6.289, 0.631], [9.536, 0.1, 4.085], [1.514, 8.031, 4.795], [7.978, 8.293, 7.213], [4.601, 1.425, 7.124], [9.369, 7.636, 3.812], [9.496, 0.455, 9.274], [8.192, 8.519, 9.648], [1.284, 8.937, 10.305], [10.439, 10.753, 1.645], [4.062, 5.099, 0.945], [6.761, 7.286, 4.474], [5.331, 0.486, 1.978], [5.476, 9.095, 10.684], [2.071, 7.968, 2.261], [1.085, 1.048, 10.63], [10.589, 3.223, 9.395], [2.879, 1.797, 1.536], [10.743, 3.338, 1.529], [2.63, 10.755, 8.929], [8.157, 2.812, 2.476], [9.577, 6.361, 9.55], [3.443, 3.62, 3.795], [0.582, 2.477, 4.025], [2.772, 2.705, 9.331], [10.397, 8.378, 1.604], [6.653, 6.569, 10.336], [9.445, 5.472, 2.099], [1.783, 5.344, 2.76], [1.145, 5.32, 9.124], [7.78, 2.671, 7.644], [3.824, 0.988, 4.319], [2.852, 5.907, 5.427], [6.649, 5.312, 2.331], [10.473, 9.08, 8.197], [4.805, 1.163, 9.783]], "Ti": [[1.181, 9.458, 1.379], [2.756, 6.275, 1.438], [5.853, 8.829, 4.682], [2.931, 1.165, 10.557], [7.079, 8.273, 0.296], [9.879, 5.6, 6.022], [3.743, 0.131, 2.771], [1.002, 8.482, 6.528], [8.557, 9.744, 8.134], [7.858, 6.48, 3.284], [5.463, 10.637, 7.675], [4.881, 4.642, 2.878], [3.246, 7.59, 4.238]], "Zr": [[0.648, 0.119, 8.662], [8.712, 2.324, 9.289], [0.196, 6.781, 2.756], [0.895, 1.575, 1.947], [0.614, 7.268, 9.28]]}}, "structure_relaxed_by_dft": {"cubic_cell_side_angstrom": 10.751, "positions_angstrom": {"Hf": [[1.813, 4.314, 4.709], [10.596, 1.13, 5.569], [4.588, 5.671, 6.469], [4.438, 2.565, 5.3], [4.815, 5.76, 9.795], [9.591, 3.696, 3.331], [7.014, 3.67, 1.052], [7.706, 0.561, 5.003], [1.42, 3.62, 8.08], [10.345, 4.756, 10.726], [4.647, 2.897, 8.585], [6.214, 0.293, 0.265], [8.949, 9.489, 2.561], [3.44, 9.03, 9.73], [7.777, 6.75, 8.476], [7.359, 3.701, 5.954]], "O": [[0.913, 10.29, 6.294], [8.329, 5.293, 7.084], [0.541, 1.773, 7.405], [4.63, 9.149, 8.12], [3.321, 7.097, 10.345], [7.774, 9.992, 0.97], [0.313, 4.305, 6.48], [8.925, 0.172, 6.583], [8.968, 2.475, 5.165], [10.604, 6.976, 6.863], [8.375, 4.962, 4.578], [2.096, 8.053, 7.882], [5.791, 6.401, 7.959], [6.416, 2.104, 5.012], [0.022, 5.334, 4.35], [3.172, 10.146, 0.69], [7.178, 9.832, 3.725], [5.339, 3.149, 2.038], [6.207, 10.156, 5.992], [4.312, 9.132, 3.604], [2.749, 3.307, 6.327], [4.525, 7.665, 5.609], [1.819, 10.58, 2.799], [6.952, 10.716, 8.702], [4.027, 6.489, 2.958], [7.683, 7.743, 1.945], [5.478, 4.663, 4.811], [5.679, 3.926, 9.966], [8.453, 4.147, 10.433], [3.713, 4.903, 8.269], [5.512, 3.793, 6.945], [7.36, 1.892, 0.013], [0.897, 6.282, 0.632], [9.523, 0.114, 4.069], [1.472, 7.979, 4.764], [7.973, 8.266, 7.184], [4.598, 1.411, 7.122], [9.353, 7.64, 3.826], [9.491, 0.445, 9.251], [8.163, 8.508, 9.622], [1.274, 8.951, 10.275], [10.412, 10.733, 1.637], [4.065, 5.11, 0.937], [6.741, 7.264, 4.471], [5.334, 0.487, 1.981], [5.462, 9.081, 10.671], [2.078, 7.957, 2.254], [1.083, 1.05, 10.627], [10.577, 3.219, 9.39], [2.875, 1.812, 1.55], [10.714, 3.341, 1.527], [2.648, 10.747, 8.926], [8.127, 2.82, 2.468], [9.562, 6.368, 9.545], [3.45, 3.601, 3.797], [0.584, 2.484, 4.022], [2.771, 2.704, 9.324], [10.385, 8.36, 1.605], [6.642, 6.541, 10.326], [9.432, 5.48, 2.113], [1.784, 5.329, 2.76], [1.142, 5.309, 9.11], [7.761, 2.669, 7.637], [3.824, 0.961, 4.33], [2.846, 5.889, 5.406], [6.631, 5.302, 2.331], [10.444, 9.055, 8.172], [4.796, 1.179, 9.798]], "Ti": [[1.163, 9.46, 1.371], [2.742, 6.273, 1.422], [5.839, 8.809, 4.669], [2.934, 1.185, 10.553], [7.064, 8.238, 0.297], [9.869, 5.593, 6.017], [3.752, 0.131, 2.767], [0.988, 8.465, 6.506], [8.549, 9.716, 8.117], [7.852, 6.465, 3.29], [5.459, 10.602, 7.646], [4.861, 4.625, 2.856], [3.229, 7.57, 4.219]], "Zr": [[0.662, 0.096, 8.66], [8.703, 2.317, 9.28], [0.215, 6.785, 2.78], [0.891, 1.584, 1.949], [0.622, 7.252, 9.264]]}}, "run_times": ["melt and quench on the learned potential PET-MAD-S 1.6 (with VASP's single points, to correct its pressure), 6 runs (99 to 102 atoms): 8,300 to 8,974 s each on 4 vCPUs (AMD EPYC).", "r²SCAN+rVV10 relaxation in VASP, 6 runs (99 to 102 atoms): 326 to 1,953 s each on 16 vCPUs (AMD EPYC, Intel Xeon).", "r²SCAN response to a field in VASP, 4 runs (99 to 102 atoms): 824 to 1,696 s each on 16 vCPUs (AMD EPYC, Intel Xeon).", "r²SCAN+rVV10 force constants in VASP, 4 runs (99 to 102 atoms): 749 to 1,368 s each on 16 vCPUs (AMD EPYC).", "r²SCAN+rVV10 elastic constants in VASP, 6 runs (99 to 102 atoms): 1,160 to 1,678 s each on 16 vCPUs (AMD EPYC, Intel Xeon).", "HSE06 levels in VASP, 4 runs (99 to 102 atoms): 119 to 344 s each on 16 vCPUs (AMD EPYC, Intel Xeon).", "r²SCAN optical spectrum in VASP, 4 runs (99 to 102 atoms): 683 to 1,109 s each on 16 vCPUs (AMD EPYC, Intel Xeon)."]}